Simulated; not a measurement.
{"formula": "SrPtAuAl5", "space_group": "Imm2", "property": "surface energy and work function", "of": {"face": "(1 0 3)", "terminations": ["Pt, with 2 Al at 0.65 Å beneath it as cut", "Au, with 2 Al at 0.57 Å beneath it as cut"]}, "method": {"name": "r²SCAN on a slab", "program": "dft", "known_error": "In our r²SCAN tests, work functions were 0.2 eV too low on average and up to 0.7 (37 faces of 16 crystals), and five elements' mean surface energies within 21% of measurement; compounds' are untested."}, "notes": ["The surface stress is rough: in our test on one face of a metal, it went from 0.8 to 1.9 N/m with the mesh and the thickness.", "The cut breaks 13.5 Al–Al (2.92 to 3.07 Å), 13.5 Sr–Al (3.43 to 3.78 Å), 5.1 Au–Al (2.46 to 2.69 Å), 5.1 Pt–Al (2.39 to 2.61 Å), 1.7 Sr–Au (3.29 Å) and 1.7 Sr–Pt (3.34 Å) bonds per nm², for the two new faces together.", "The slab's two sides differ, so its energy and stress are their means, and any pair of numbers is in the order of the terminations.", "The slab is bare and stoichiometric. A learned potential (PET-OMat) chose its cut and starting positions, from which r²SCAN relaxed it, with its middle held. A reconstruction may have been missed, and no other thickness was tried.", "The values leave out spin–orbit coupling."], "structure": {"cell": {"a": 4.139, "b": 7.418, "c": 10.032}, "sites": [["Sr", "2a", 0, 0, 0], ["Pt", "2b", 0, 0.5, 0.239], ["Au", "2b", 0, 0.5, 0.755], ["Al", "2b", 0, 0.5, 0.0004], ["Al", "4d", 0, 0.1823, 0.6552], ["Al", "4d", 0, 0.1929, 0.3492]], "relaxed_in": "r²SCAN", "starting_structure": "a calculated one from the Open Quantum Materials Database", "slab": {"atoms": 32, "thickness_A": 10.4, "surface_cell": {"a": 7.42, "b": 8.8, "gamma": 114.9}}}, "values": {"mean_surface_energy_J_per_m2": 1.1, "work_function_eV": [4.0, 4.03], "mean_tensile_surface_stress_averaged_over_directions_N_per_m": 0.8, "outer_atoms_move_out_from_slab_middle_A": [{"Pt": -0.3}, {"Au": -0.2}]}, "ground_state": {"method": "r²SCAN", "program": "dft", "energy_above_hull_meV_per_atom": 13, "magnetic_order": "none"}, "run_times": {"this_property": ["The learned potential PET-OMat, first guess at the structure, which DFT may not use (8 atoms): 10 s on 4 vCPUs (AMD EPYC).", "The learned potential PET-OMat, screening and relaxations of candidate slabs, 3 runs (at most 112 atoms): from 24 s (1 face) to 4.3 min (13 faces) on 16 vCPUs, summing to 5.7 min.", "r²SCAN relaxation in a fixed cell, 4 runs (cell with vacuum): from 64 s (32 atoms, 25 k-points, 6 steps) to 3.2 min (48 atoms, 30 k-points, 5 steps) on 16 vCPUs (Intel Xeon), summing to 7.1 min.", "r²SCAN single point, 8 runs: from 31 s (8 atoms, 1,536 k-points) to 3.6 min (48 atoms, 63 k-points, cell with vacuum) on 16 vCPUs (Intel Xeon), summing to 11 min.", "Together these used 6.4 vCPU-hours.", "These runs were for 4 cuts of its faces together."]}}